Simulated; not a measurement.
{"formula": "Cd2SiO4", "space_group": "Fddd", "property": "the elastic constants, and the bulk, shear and Young's moduli, in a hybrid", "method": {"name": "small strains in a hybrid, starting from the crystal as relaxed in r²SCAN0", "program": "dft", "run_in": "r²SCAN0", "as_run": ["The DFT code strained the relaxed crystal in r²SCAN0. Its stresses are corrected for a coarse k-mesh by runs of r²SCAN."], "by_quantity": ["bulk modulus: r²SCAN0, Hill's mean"], "in_general": "The crystal is strained slightly along each independent direction, in the hybrid that relaxed it and its own magnetic order. Each cell's atoms are relaxed on a coarse k-mesh, and r²SCAN's change of stress on a fine one corrects for that, except in a magnetic or correlated insulator, or where a strain nearly closes r²SCAN's gap. The moduli are Hill's means at 0 K. The DFT code relaxes the crystal and each strained cell's atoms, and gives the stresses. Our own scripts combine them and fit the constants."}, "notes": ["The DFT code strained the relaxed crystal in r²SCAN0. Its stresses are corrected for a coarse k-mesh by runs of r²SCAN."], "structure": {"origin_choice": 2, "cell": {"a": 5.989, "b": 9.766, "c": 11.786}, "sites": [["Cd", "16f", 0.125, 0.4401, 0.125], ["Si", "8a", 0.125, 0.125, 0.125], ["O", "32h", 0.0305, 0.2711, 0.4486]], "relaxed_in": "r²SCAN0", "starting_structure": "a calculated one from the Materials Project"}, "values": {"bulk_modulus_in_GPa": 138, "shear_modulus_in_GPa": 49, "Young's_modulus_in_GPa": 132}, "notes_on_the_results": {"notes": ["Elastic constants in GPa (atoms relaxed under strains of about 1%, x along a and y in the plane of a and b): C₁₁ = 207, C₁₂ = 71.3, C₁₃ = 144, C₂₂ = 181, C₂₃ = 86.5, C₃₃ = 311, C₄₄ = 26.3, C₅₅ = 60.7, C₆₆ = 45.5.", "A polycrystal, by Hill's mean: bulk modulus 138 GPa, shear modulus 49.3 GPa, Young's modulus 132 GPa, Poisson's ratio 0.34.", "Held at r²SCAN0's lattice and not its own, and with its atoms relaxed, r²SCAN gives a bulk modulus of 140 GPa and a shear modulus of 46.4 GPa."]}, "run_times": {"this_calculation": ["r²SCAN relaxation in a fixed cell for the elastic constants, 7 runs (14 atoms, 5×5×5 k-mesh): from 8 s (5 steps) to 10 s (4 steps) on 16 vCPUs, summing to 61 s.", "r²SCAN0 relaxation in a fixed cell for the elastic constants, 6 runs (14 atoms, 32 k-points): from 15 s (3 steps) to 55 s (4 steps) on 16 vCPUs, summing to 2.7 min.", "r²SCAN single point for the elastic constants, 12 runs (14 atoms): from 4 s (32 k-points) to 11 s (5×5×5 k-mesh) on 4 vCPUs (AMD EPYC), summing to 93 s.", "Together these used 66 vCPU-minutes."]}}